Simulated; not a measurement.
{"formula": "C3H4KN7O", "space_group": "P2_1", "property": "spin–orbit splittings at the band edges", "method": {"name": "r²SCAN with spin–orbit coupling", "program": "dft", "known_error": "In our tests on 11 semiconductors with no atom heavier than tellurium, r²SCAN's split-off energies were typically 5% under the measured ones (in Carrier and Wei, arXiv:cond-mat/0403409), while its gaps are usually too narrow, and its spin splittings have had only one test against measurement (Sakano et al., arXiv:1205.3005)."}, "notes": ["The bands, and so the gap, were made self-consistent with spin–orbit coupling, with no atom moved.", "Coordinates of k are in the reciprocal axes of the conventional cell.", "The remaining notes are on the crystal's structure and ground state.", "The gap in r²SCAN+rVV10 is typically 20 to 30% too narrow, by our tests."], "values": {"r²SCAN_gap_without_the_coupling_eV": 4.35, "r²SCAN_gap_with_the_coupling_eV": 4.35, "valence_top_at": "zone-boundary point k = (0.5, 0, −0.5)", "conduction_bottom_at": "zone-boundary point k = (0.5, 0, 0)", "valence_spin_splitting_meV": 0, "valence_spin_splitting_coefficient_α_eV_Å": "under 0.05", "conduction_spin_splitting_meV": 0, "conduction_spin_splitting_coefficient_α_eV_Å": "under 0.05"}, "structure": {"cell": {"a": 3.61, "b": 12.369, "c": 7.589, "beta": 94.21}, "sites": [["K", "2a", 0.0134, 0, 0.165], ["C", "2a", 0.2068, 0.7942, 0.8429], ["C", "2a", 0.3597, 0.142, 0.8106], ["C", "2a", 0.3934, 0.7506, 0.0027], ["O", "2a", 0.4762, 0.5459, 0.5735], ["N", "2a", 0.038, 0.3092, 0.4167], ["N", "2a", 0.0788, 0.4017, 0.3354], ["N", "2a", 0.0725, 0.895, 0.8292], ["N", "2a", 0.1398, 0.739, 0.6923], ["N", "2a", 0.3669, 0.2399, 0.738], ["N", "2a", 0.4906, 0.6449, 0.024], ["N", "2a", 0.4778, 0.8116, 0.1445], ["H", "2a", 0.2544, 0.2661, 0.6133], ["H", "2a", 0.2491, 0.0714, 0.7418], ["H", "2a", 0.3308, 0.5062, 0.4805], ["H", "2a", 0.3495, 0.6145, 0.5917]], "relaxed_in": "r²SCAN+rVV10", "starting_structure": "a measured one from the Crystallography Open Database"}, "ground_state": {"method": "r²SCAN+rVV10", "program": "dft", "energy_above_hull_meV_per_atom": 187, "magnetic_order": "none"}, "notes_on_the_results": {"notes": ["Without the coupling, neither edge is a threefold level that lies clear of the other bands, so no split-off energy is given.", "Spins at the valence edge: the band's two branches lie within 1 meV of each other. Near the zone-boundary point k = (0.5, 0, −0.5) they have no splitting that is linear in k, or one with a coefficient under 0.05 eV Å.", "Spins at the conduction edge: the band's two branches lie within 1 meV of each other. Near the zone-boundary point k = (0.5, 0, 0) they have no splitting that is linear in k, or one with a coefficient under 0.05 eV Å."]}, "run_times": {"this_property": ["r²SCAN single point (32 atoms, 30 k-points): 23 s on 4 vCPUs (AMD EPYC).", "r²SCAN single point (32 atoms, 135 k-points): 18 s on 16 vCPUs (AMD EPYC).", "r²SCAN single point with band energies, 3 runs (32 atoms, 30 k-points): from 11 s (bands at 21 k-points) to 26 s (bands at 100 k-points) on 16 vCPUs (AMD EPYC), summing to 50 s.", "r²SCAN+SOC single point with band energies (32 atoms, 30 k-points, with a search for the band edges over many further k-points): 1.7 min on 16 vCPUs (AMD EPYC).", "Together these used 46 vCPU-minutes."]}}